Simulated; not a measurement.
{"formula": "YMnFeO5", "space_group": "Pbam", "property": "electric field gradients and quadrupole couplings", "method": {"name": "r²SCAN+U (U = 1.7 eV on Mn and 2.5 eV on Fe)", "program": "dft", "known_error": "In our tests on 74 crystals, none a known magnet or with a U, 83 quadrupole couplings lay typically 10% from the measured ones, but small ones can be far off, and in four salts with nearly degenerate d orbitals Fe's Mössbauer splittings were mostly 1.6 to 3 times too large."}, "notes": ["The gradients are for atoms at rest. Vzz is the tensor's principal value of largest size. A coupling is the size of eQVzz/h, for the isotope's tabulated quadrupole moment Q (Stone, IAEA, INDC(NDS)-0833, 2021). A site's number counts its element's sites in the structure's order.", "The gradients are those of the magnetic state, whose order, uneven filling of the orbitals or slight distortion can give a site a gradient or an asymmetry that the structure's symmetry forbids. Where it makes a site's atoms differ, the largest is given. An NQR line leaves out the hyperfine field of that order, which would split it.", "The remaining notes are on the crystal's structure and ground state.", "In our tests on oxides, the gap in r²SCAN with a U missed measured ones by 0.5 eV on average, and was about as often too wide as too narrow.", "r²SCAN+U can choose the wrong magnetic order, or give one to a crystal that really has none."], "caution": "Some of these results are doubtful; see the notes after them.", "values": {"sites": {"Y": {"Vzz_1e21_V_per_m2": 4.77, "asymmetry": 0.98}, "Mn": {"Vzz_1e21_V_per_m2": -3.14, "asymmetry": 0.88, "Vzz_axis": "towards a neighbouring O", "isotope": "55Mn", "quadrupole_coupling_size_MHz": 25.1, "highest_NQR_line_MHz": 6.77}, "Fe": {"Vzz_1e21_V_per_m2": 5.98, "asymmetry": 0.03}, "O1": {"Vzz_1e21_V_per_m2": -1.87, "asymmetry": 0.54, "isotope": "17O", "quadrupole_coupling_size_MHz": 1.16, "highest_NQR_line_MHz": 0.331}, "O2": {"Vzz_1e21_V_per_m2": -6.38, "asymmetry": 0.54, "isotope": "17O", "quadrupole_coupling_size_MHz": 3.95, "highest_NQR_line_MHz": 1.13}, "O3": {"Vzz_1e21_V_per_m2": -8.26, "asymmetry": 0.03, "isotope": "17O", "quadrupole_coupling_size_MHz": 5.11, "highest_NQR_line_MHz": 1.53}, "O4": {"Vzz_1e21_V_per_m2": 5.45, "asymmetry": 0.33, "isotope": "17O", "quadrupole_coupling_size_MHz": 3.37, "highest_NQR_line_MHz": 0.992}}}, "structure": {"cell": {"a": 7.28, "b": 8.53, "c": 5.704}, "sites": [["Y", "4g", 0.1333, 0.3312, 0], ["Mn", "4e", 0, 0, 0.2502], ["Fe", "4h", 0.1092, 0.6465, 0.5], ["O", "4f", 0, 0.5, 0.2656], ["O", "4g", 0.1602, 0.0575, 0], ["O", "4h", 0.1495, 0.0686, 0.5], ["O", "8i", 0.1049, 0.7977, 0.2409]], "relaxed_in": "r²SCAN+U (U = 1.7 eV on Mn and 2.5 eV on Fe)", "starting_structure": "a calculated one from the Materials Project"}, "ground_state": {"method": "r²SCAN+U", "program": "dft", "energy_above_hull_meV_per_atom": 0, "magnetic_order": "ferrimagnetic"}, "notes_on_the_results": {"notes": ["By Löwdin's projections, Mn's d orbitals hold 4.98 electrons, and dxy + dx²−y² − (dxz + dyz)/2 − dz² is −0.07, with z along the axis of Vzz. These counts move charge from anions to cations, so they compare only between sites with like neighbours, and to about 0.03 electron. A positive imbalance makes Vzz more positive, but uneven p orbitals, which aren't counted, often outweigh it.", "Where the asymmetry is near 1, Vzz's sign and axis say little."]}, "run_times": {"this_property": ["r²SCAN+U single point with electric field gradients (32 atoms, 120 k-points, spin-polarised): 43 s on 16 vCPUs (AMD EPYC).", "r²SCAN+U single point (32 atoms, 120 k-points, spin-polarised): 57 s on 16 vCPUs (AMD EPYC).", "Together these used 27 vCPU-minutes."]}}